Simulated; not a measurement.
{"formula": "CaGa2O4", "space_group": "Pna2_1", "property": "point defect", "of": {"defect": "interstitial Ga"}, "method": {"name": "DD-RSH-CAM supercell at one k-point, with the atoms held where r²SCAN left them after a search in PBEsol, and corrected for its size", "program": "VASP 6.6.1, with our DFT code for the band gap and the permittivities, and pydefect 0.10.1 for the correction", "known_error": "This sort of defect wasn't checked systematically, but donors' levels deeper than 0.1 eV were 0.4 eV from measured ones on average, and anion vacancies' 0.2 eV."}, "notes": ["Charges from +3 to +1 were calculated, in a supercell of 112 atoms whose images lie 12.0 Å apart. There, at one mean-value k-point, away from Γ, VASP relaxed nine defect structures with PBEsol, and then, with r²SCAN, the best at each charge that the defect held. A relaxation stops, often at its first step in the second functional, once it is predicted to gain under 4 meV more in the first or 8 meV in the second, and that gain is counted. One that runs out of steps may have up to 50 meV left. The size correction (after Kumagai and Oba) uses a static permittivity of 10.7 to 12.6 by axis.", "VASP then ran DD-RSH-CAM on four of the defect's structures and on the perfect cell, with the atoms held. Those are the states that were stable in r²SCAN or might become so, and the hybrid hasn't tested any other charge. The valence-band top is the perfect cell's highest level, moved by r²SCAN's step from its k-point to the true top, and the gap of 6.7 eV is DD-RSH-CAM's by our DFT code. DD-RSH-CAM's share of exact exchange falls from 100% at short range to 30% at long range, which is the inverse of the crystal's electronic permittivity, and is half way between at 0.3 Å.", "Only its likeliest places were calculated, so a lower one may have been missed. Only the nearest neighbours are listed, so longer bonds may be left out.", "The remaining notes are on the crystal's structure and ground state.", "The gap in r²SCAN is typically 20 to 30% too narrow, by our tests."], "caution": "Some of these results are doubtful; see the notes after them.", "structure": {"cell": {"a": 10.329, "b": 7.727, "c": 9.133}, "sites": [["Ca", "4a", 0.1144, 0.0027, 0], ["Ca", "4a", 0.1796, 0.4933, 0.0482], ["Ga", "4a", 0.094, 0.6853, 0.6717], ["Ga", "4a", 0.1166, 0.2838, 0.6729], ["Ga", "4a", 0.129, 0.6917, 0.3448], ["Ga", "4a", 0.1517, 0.2399, 0.3458], ["O", "4a", 0.0314, 0.4764, 0.6081], ["O", "4a", 0.0423, 0.2404, 0.8529], ["O", "4a", 0.047, 0.1729, 0.1944], ["O", "4a", 0.0921, 0.1338, 0.5157], ["O", "4a", 0.1798, 0.6578, 0.8443], ["O", "4a", 0.1974, 0.4706, 0.3193], ["O", "4a", 0.2058, 0.7455, 0.5223], ["O", "4a", 0.2037, 0.7946, 0.1789]], "relaxed_in": "r²SCAN", "starting_structure": "a measured one from the Crystallography Open Database"}, "values": {"host_band_gap_eV": 6.75, "stable_charges": [3, 1, 0], "further_charges_may_be_stable": true, "transition_levels": [{"charges": "+3/+1", "above_valence_band_eV": 4.86, "below_conduction_band_eV": 1.89}, {"charges": "+1/0", "above_valence_band_eV": 6.71, "below_conduction_band_eV": 0.04, "kind": "shallow donor"}]}, "ground_state": {"method": "r²SCAN", "program": "our DFT code", "energy_above_hull_meV_per_atom": 0, "magnetic_order": "none"}, "notes_on_the_results": {"notes": ["As the Fermi level rises through the gap, the defect's charge goes from +3 to +1, then 0. (+3/+1) lies 4.86 eV above the valence-band top and 1.89 eV below the conduction-band bottom. It takes more than one electron at once (negative U), and there the charge +2 lies 0.32 eV higher. (+1/0) is shallow: no supercell had that charge, and a hydrogen-like model with a calculated band mass of 0.37 free-electron masses binds it by roughly 0.038 eV. No negative state was found to be stable in the gap.", "Counting from the valence-band top, the study from r²SCAN's energies, in HSE06's gap of 4.9 eV, has (+3/+2) at 3.22 eV; (+2/+1) unsettled at 3.46 eV; (+1/0) shallow, about 0.038 eV from the conduction-band bottom by a hydrogen-like model. That puts (+3/+2) 1.64 eV below HSE06's conduction-band bottom. That study's energy at a charge of +2 isn't plain r²SCAN's, whose self-interaction tends to spread a carrier. The trapped electron's energy is taken from its orbital, as calculated in the same structure without that carrier. Not all of that study's levels are settled.", "At a charge of +3, it has 5 O at 1.84 to 2.17 Å. At a charge of +1, it has 3 O at 2.01 to 2.37 Å.", "With self-interaction taken out, the study in r²SCAN traps an electron 1.64 eV from the conduction-band bottom, at a charge of +2. Methods can differ by half an eV or more on such a carrier, even on one structure.", "No run was made at a charge of 0, so a deeper state there isn't ruled out. No run was made at a negative charge, since the search stops where PBEsol shows no level of the defect's own for more electrons, so such a state isn't ruled out.", "A shallow level's depth isn't the hybrid's own, since the model takes its mass and permittivity from the study in r²SCAN. In our tests on nine oxides of Zn, Cd or main-group metals, DD-RSH-CAM's gap was always wider than the measured one, by 0.7 eV on average. So this gap may be too wide, and levels may lie nearer one edge or both than is given."]}, "run_times": {"this_property": ["Our DFT code, r²SCAN DFPT permittivity and Born charges with their ground state (56 atoms, 3×3×3 k-mesh, further k-points of its own for the field's response): 88 s on 16 vCPUs (AMD EPYC).", "Our DFT code, RPA@r²SCAN dielectric matrix at one q-point with its ground state (56 atoms, 1 k-point, 3,041 empty bands, 100 eV screening cutoff): 2.8 min on 16 vCPUs (AMD EPYC).", "Our DFT code, DD-RSH-CAM single point (56 atoms, 8 k-points): 4.6 min on 32 vCPUs (AMD EPYC).", "Our DFT code, r²SCAN single point (56 atoms, 3×3×3 k-mesh): 32 s on 4 vCPUs (AMD EPYC 9R05).", "Our DFT code, HSE06 single point (56 atoms, 8 k-points): 94 s on 32 vCPUs (AMD EPYC).", "Our DFT code, r²SCAN single point with band energies (56 atoms, 36 k-points, bands at 4 k-points): 30 s on 16 vCPUs (Intel Xeon).", "Our DFT code, r²SCAN DFPT Γ-point phonons, permittivity and Born charges with their ground state (56 atoms, 3×3×3 k-mesh, further k-points of its own for the field's response): 15 min on 16 vCPUs (Intel Xeon).", "pydefect, finite-size charge corrections, 21 runs: 2 to 7 s each on 4 vCPUs, summing to 60 s.", "Its runs, timed or not, include those on the perfect crystal, and the semilocal search for the defect's structures."]}}